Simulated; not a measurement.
{"formula": "Rb2LiNbS4", "space_group": "Fddd", "property": "band gap", "method": {"name": "HSE06, without phonons or spin–orbit coupling, but for the values that name the coupling", "program": "dft", "known_error": "In our tests on 150 semiconductors to which it gave 1 to 4 eV, HSE06 missed the measured gap by 0.3 eV on average, and was up to about 1 eV too narrow in ionic ones."}, "notes": ["HSE06's band edges were sought on its k-mesh, at points where the ground state's bands lie at or near their edges, and where its own levels pointed to a narrower gap. So a place that symmetry doesn't fix is usually taken from those bands, and is only rough.", "Coordinates of k are in the reciprocal axes of the conventional cell."], "caution": "The crystal's structure or ground state is in some doubt; see the notes after the results.", "structure": {"origin_choice": 2, "cell": {"a": 5.816, "b": 13.294, "c": 23.58}, "sites": [["Rb", "16g", 0.125, 0.125, 0.3014], ["Li", "8a", 0.125, 0.125, 0.125], ["Nb", "8b", 0.125, 0.125, 0.625], ["S", "32h", 0.1095, 0.2758, 0.8216]], "relaxed_in": "r²SCAN+rVV10", "starting_structure": "a calculated one from the Alexandria database"}, "values": {"band_gap_eV": 3.13, "gap_type": "indirect", "valence_top_at": "near k = (0.51, 0.1, 0)", "conduction_bottom_at": "Γ", "least_direct_gap_eV": 3.22, "least_direct_gap_at": "Γ", "band_gap_with_spin_orbit_eV": 3.13}, "ground_state": {"method": "r²SCAN+rVV10", "program": "dft", "energy_above_hull_meV_per_atom": 28, "band_gap_eV": 2.51, "magnetic_order": "none"}, "notes_on_the_results": {"notes": ["Spin–orbit coupling doesn't change the gap in r²SCAN on this structure, and so is taken not to change HSE06's.", "The remaining notes are on the crystal's structure and ground state.", "The crystal lies 28 meV per atom above another structure of this formula, a measured one (COD 1535648) in space group P-1."]}, "run_times": {"this_property": ["HSE06 single point with band energies (16 atoms, 30 k-points, bands at 4 k-points): 28 s on 16 vCPUs (Intel Xeon).", "r²SCAN single point, 2 runs (16 atoms): 20 s (20 k-points) and 30 s (120 k-points) on 4 vCPUs (Intel Xeon).", "r²SCAN single point with band energies (16 atoms, 20 k-points, bands at 42 k-points): 9 s on 16 vCPUs (Intel Xeon).", "r²SCAN single point with band energies, 2 runs (16 atoms, 20 k-points): 15 s (bands at 15 k-points) and 19 s (bands at 20 k-points) on 4 vCPUs (Intel Xeon).", "r²SCAN+SOC single point with band energies (16 atoms, 20 k-points, with a search for the band edges over many further k-points): 32 s on 16 vCPUs (Intel Xeon).", "Together these used 24 vCPU-minutes.", "Of these, the runs added for a study of the band edges with spin–orbit coupling (methods run: r²SCAN, r²SCAN+SOC) used 17 vCPU-minutes.", "A calculation may also rest on runs that weren't added for it."]}}